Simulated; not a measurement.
{"material": "amorphous Al₂O₃ on monolayer MoS₂", "family": "amorphous insulators on monolayer channels", "design": {"channel": "MoS2", "host": "Al", "guest": "Al", "share": 0.4, "nitrogen": 0}, "what": "one periodic stack of amorphous Al₂O₃ and monolayer MoS₂, with two interfaces", "formula": "Al54Mo12H8O85S24", "method": "A stack is periodic, with one perfect trigonal prismatic sheet of 12 formula units between the two faces of a film of the insulator. The film was melted and quenched alone by the learned potential PET-MAD, with every mass set to 25 u, and four hydrogens on each face, which extra anions balance (two H₂O in an oxide). Restraints kept it within 21 Å, the anions apart, and each hydrogen on an anion near its face. That potential, with D3's dispersion, laid the sheet on the film and set the stack's height. Then r²SCAN+rVV10 relaxed its atoms for up to about eight steps at Γ, and r²SCAN at one other k-point lined up the sheet and the film's middle by the potentials at their atoms. The insulator's edges are medians over 6 cells of the glass alone, which PET-MAD quenched and r²SCAN relaxed. They are from PBE0 with 1/ε∞ of exact exchange, in one snapshot of PET-MAD's zero-point and 300 K vibrations. The sheet is cut from the 2H crystal, as r²SCAN+rVV10 relaxes that. Its edges are the free sheet's in HSE06, each moved as spin–orbit coupling moves r²SCAN's. The code is our DFT code, but for the crystal, the spin–orbit shifts and the glass's ε∞, which are VASP's.", "check_against_measurements": {"summary": "This method failed its check, against 20 barriers for holes by photoemission on MoS₂ and WS₂ of one or more layers. A change of insulator was 1.31 eV off (root mean square), where 0.5 was allowed and predicting no change gives 1.28. The values were 1.0 eV off, and the worst, one each of TiO₂ and ZnO, 2.5 eV. Three changes of channel on silica were 0.95 eV off, against 0.57. Six conduction edges by internal photoemission were from 0.4 eV too low to 1.4 eV too high. These figures are from before hydrogen was tethered to the anions in the melt. The channel's gap, which the barrier for electrons subtracts, is unchecked, as are the density, the permittivity and the bonds.", "properties": {}}, "caveats": ["The barriers rest on the dipoles of the film's faces, which the potential and the assumed amount of hydrogen set, and the standard errors leave that out. The potential feels no long-range field, and nothing keeps a film unpolarised. So a stack's barriers are for the film's middle, between faces whose own can differ by 2 eV. An insulator that is grown on a sheet may meet it quite differently, and its screening of the sheet's gap isn't included.", "A stack has a gap if r²SCAN gives it over 0.3 eV at its one k-point. The others are averaged in, and the mean is unsound if they are the majority.", "By our own rule, a cell is partly crystallised if its cations' strongest Bragg peak is over half a perfect crystal's. Glassy ones have 0.15 to 0.4 of it, and some lie between.", "The hybrid's gaps of these glasses can miss those of real films by about 2 eV either way. Silica's is 9.9 eV against a measured 8.9 (Afanas'ev and Stesmans, 2000).", "The quick quench leaves defects in some films, such as molecules of water, or silicon with under four anions."], "against_photoemission": "In this design's mean, the insulator's conduction edge over the channel's valence edge is 0.23 eV above one group's measured value, and the barrier for holes is 0.39 eV below one group's measured value. In this design's estimate for four sheets, against channels of more than one layer, the barrier for holes is 0.30 eV above the median of 2 series of measurements (whose values span 0.0 eV).", "this_stack": {"electron_barrier_ev": 2.736, "hole_barrier_ev": 2.426, "r2scan_gap_at_one_k_point_ev": 1.35}, "mean_of_all_stacks": {"electron_barrier_ev": 2.238, "hole_barrier_ev": 2.924, "percent_with_a_gap": 100.0}, "partly_crystallised": false, "strongest_bragg_peak_of_the_cations": 0.198, "closest_pair_across_without_hydrogen": {"atoms": "S–O", "angstrom": 2.91}, "hydrogens_on_no_anion": 0, "quench_ps": 14.4, "structure_from_learned_potential": {"lattice_angstrom": [[11.0, 0.0, 0.0], [-5.5, 9.526, 0.0], [0.0, 0.0, 26.298]], "sites_fractional": [["Mo", 0.18, 0.6987, 0.0551], ["S", 0.8473, 0.3635, 0.9957], ["S", 0.8467, 0.3658, 0.1141], ["Mo", 0.3464, 0.0317, 0.0552], ["S", 0.0157, 0.6996, 0.9953], ["S", 0.0139, 0.6989, 0.114], ["Mo", 0.1795, 0.1975, 0.0555], ["S", 0.8476, 0.8668, 0.9958], ["S", 0.8475, 0.8647, 0.1141], ["Mo", 0.345, 0.5304, 0.056], ["S", 0.0135, 0.1982, 0.9964], ["S", 0.013, 0.1979, 0.1145], ["Mo", 0.5131, 0.8672, 0.0558], ["S", 0.1797, 0.5309, 0.9965], ["S", 0.1786, 0.5319, 0.1147], ["Mo", 0.5137, 0.3651, 0.0548], ["S", 0.1807, 0.0327, 0.9961], ["S", 0.1794, 0.0309, 0.1143], ["Mo", 0.6818, 0.6996, 0.0547], ["S", 0.3456, 0.3647, 0.9965], ["S", 0.3471, 0.3646, 0.1146], ["Mo", 0.8464, 0.0315, 0.0554], ["S", 0.5114, 0.7, 0.998], ["S", 0.5143, 0.699, 0.1143], ["Mo", 0.6803, 0.1982, 0.0552], ["S", 0.3468, 0.8657, 0.9962], ["S", 0.3456, 0.8656, 0.1145], ["Mo", 0.8493, 0.5325, 0.0542], ["S", 0.5135, 0.1981, 0.9961], ["S", 0.5136, 0.1989, 0.1141], ["Mo", 0.0141, 0.865, 0.0547], ["S", 0.6815, 0.5321, 0.9955], ["S", 0.6833, 0.5339, 0.1126], ["Mo", 0.0129, 0.3642, 0.0554], ["S", 0.6799, 0.0317, 0.9964], ["S", 0.6802, 0.0325, 0.1147], ["Al", 0.2039, 0.6736, 0.4273], ["Al", 0.8366, 0.9487, 0.8242], ["O", 0.0207, 0.56, 0.4091], ["O", 0.6337, 0.1602, 0.3485], ["Al", 0.0763, 0.5117, 0.3441], ["Al", 0.5345, 0.8361, 0.7161], ["Al", 0.2243, 0.6984, 0.6621], ["O", 0.1336, 0.2823, 0.6074], ["Al", 0.6733, 0.7164, 0.6375], ["O", 0.1007, 0.3658, 0.7334], ["Al", 0.8663, 0.4819, 0.6063], ["Al", 0.0543, 0.7057, 0.7535], ["O", 0.3639, 0.7031, 0.4601], ["O", 0.2456, 0.0824, 0.734], ["O", 0.8627, 0.1079, 0.3982], ["O", 0.984, 0.8054, 0.4949], ["O", 0.8534, 0.8017, 0.6336], ["O", 0.2433, 0.3326, 0.3595], ["Al", 0.6565, 0.1144, 0.7961], ["O", 0.0221, 0.8104, 0.7098], ["O", 0.4675, 0.1737, 0.5406], ["O", 0.172, 0.8112, 0.8057], ["Al", 0.4418, 0.4264, 0.8571], ["Al", 0.1193, 0.4215, 0.5822], ["O", 0.8718, 0.4857, 0.6758], ["Al", 0.5261, 0.7187, 0.4469], ["O", 0.6071, 0.5489, 0.6642], ["O", 0.2901, 0.5648, 0.5549], ["Al", 0.3356, 0.9951, 0.425], ["O", 0.2374, 0.0341, 0.4688], ["O", 0.4615, 0.8838, 0.555], ["O", 0.7311, 0.2974, 0.7979], ["O", 0.4797, 0.541, 0.3047], ["Al", 0.3182, 0.5024, 0.334], ["O", 0.5598, 0.6926, 0.7443], ["Al", 0.3242, 0.727, 0.5231], ["O", 0.1877, 0.4902, 0.29], ["Al", 0.0044, 0.6802, 0.5227], ["O", 0.3056, 0.266, 0.871], ["O", 0.595, 0.4755, 0.2147], ["Al", 0.047, 0.9645, 0.4621], ["Al", 0.4514, 0.5572, 0.5516], ["Al", 0.507, 0.3024, 0.5888], ["Al", 0.9517, 0.1855, 0.7457], ["O", 0.3716, 0.2195, 0.6366], ["O", 0.8916, 0.4915, 0.5074], ["O", 0.7205, 0.1611, 0.5297], ["O", 0.9046, 0.3478, 0.5933], ["O", 0.1453, 0.9787, 0.8689], ["O", 0.5332, 0.6004, 0.4924], ["O", 0.4396, 0.3961, 0.5599], ["Al", 0.4683, 0.1271, 0.3258], ["O", 0.2484, 0.5883, 0.3739], ["O", 0.5729, 0.2497, 0.697], ["O", 0.9156, 0.8943, 0.4111], ["O", 0.6279, 0.49, 0.8411], ["Al", 0.8242, 0.9727, 0.4412], ["O", 0.0143, 0.0901, 0.3216], ["Al", 0.2927, 0.2326, 0.3993], ["O", 0.6709, 0.8688, 0.6638], ["O", 0.119, 0.1457, 0.4207], ["O", 0.6369, 0.0716, 0.6279], ["O", 0.1928, 0.8185, 0.6338], ["O", 0.9404, 0.0304, 0.4942], ["O", 0.4831, 0.2717, 0.2945], ["Al", 0.6693, 0.1564, 0.6889], ["Al", 0.7468, 0.4624, 0.7996], ["O", 0.6534, 0.8839, 0.4562], ["Al", 0.5325, 0.0552, 0.5192], ["Al", 0.3363, 0.1934, 0.5037], ["O", 0.0827, 0.0073, 0.632], ["Al", 0.1407, 0.1362, 0.8516], ["O", 0.9562, 0.0567, 0.8765], ["O", 0.1242, 0.6197, 0.7205], ["O", 0.1136, 0.204, 0.794], ["O", 0.5397, 0.6091, 0.3986], ["O", 0.4977, 0.0215, 0.8283], ["Al", 0.1762, 0.8302, 0.3296], ["O", 0.6677, 0.7893, 0.8357], ["O", 0.4114, 0.7814, 0.6634], ["Al", 0.0644, 0.9791, 0.7347], ["O", 0.4047, 0.3247, 0.4531], ["Al", 0.2079, 0.1749, 0.6095], ["Al", 0.5397, 0.8644, 0.6136], ["Al", 0.6911, 0.4384, 0.6808], ["Al", 0.5641, 0.4425, 0.2794], ["O", 0.4724, 0.0106, 0.4596], ["O", 0.9695, 0.3271, 0.3526], ["O", 0.6041, 0.0225, 0.7335], ["O", 0.3825, 0.7387, 0.8575], ["Al", 0.637, 0.6558, 0.3396], ["Al", 0.9072, 0.9829, 0.6446], ["Al", 0.8695, 0.3164, 0.5021], ["O", 0.9582, 0.658, 0.5888], ["O", 0.3663, 0.1299, 0.3811], ["Al", 0.917, 0.9105, 0.3446], ["O", 0.9178, 0.6233, 0.8003], ["O", 0.8822, 0.0729, 0.5925], ["Al", 0.2431, 0.3646, 0.7658], ["O", 0.8138, 0.0829, 0.7949], ["Al", 0.4787, 0.696, 0.8071], ["Al", 0.0116, 0.439, 0.6939], ["O", 0.1648, 0.6999, 0.5005], ["Al", 0.8536, 0.4861, 0.4384], ["O", 0.728, 0.5698, 0.3134], ["O", 0.5247, 0.5738, 0.9006], ["O", 0.7436, 0.8282, 0.3288], ["O", 0.7115, 0.5059, 0.4315], ["O", 0.384, 0.368, 0.7284], ["O", 0.3328, 0.9588, 0.3057], ["O", 0.0556, 0.6419, 0.3116], ["Al", 0.3887, 0.2115, 0.7036], ["O", 0.3765, 0.5005, 0.8093], ["O", 0.0133, 0.837, 0.3181], ["O", 0.6754, 0.4922, 0.7442], ["O", 0.858, 0.2471, 0.7012], ["O", 0.8733, 0.7525, 0.8813], ["O", 0.4082, 0.7806, 0.7678], ["Al", 0.3551, 0.8596, 0.8144], ["Al", 0.7879, 0.2118, 0.3796], ["O", 0.0267, 0.3149, 0.5215], ["O", 0.8949, 0.6466, 0.2252], ["Al", 0.0438, 0.2138, 0.3735], ["O", 0.1896, 0.1556, 0.5424], ["Al", 0.0326, 0.8155, 0.6368], ["Al", 0.0115, 0.806, 0.8375], ["O", 0.9589, 0.0507, 0.7086], ["O", 0.2248, 0.8297, 0.3965], ["O", 0.5576, 0.709, 0.5899], ["O", 0.8092, 0.3052, 0.4386], ["Al", 0.9092, 0.662, 0.29], ["Al", 0.5575, 0.4957, 0.4462], ["O", 0.6795, 0.3943, 0.6107], ["Al", 0.0244, 0.1561, 0.541], ["Al", 0.5454, 0.5336, 0.7278], ["O", 0.1273, 0.5208, 0.6379], ["Al", 0.7892, 0.164, 0.5907], ["Al", 0.698, 0.6625, 0.8701], ["O", 0.9657, 0.9133, 0.7949], ["H", 0.0936, 0.1106, 0.3004], ["H", 0.7988, 0.5981, 0.2131], ["H", 0.1526, 0.4346, 0.2599], ["H", 0.5656, 0.3903, 0.1961], ["H", 0.4137, 0.7657, 0.892], ["H", 0.491, 0.6057, 0.929], ["H", 0.2386, 0.9989, 0.8776], ["H", 0.9444, 0.0054, 0.9079]]}, "structure_after_r2scan": {"lattice_angstrom": [[11.0, 0.0, 0.0], [-5.5, 9.526, 0.0], [0.0, 0.0, 26.298]], "sites_fractional": [["Mo", 0.2074, 0.7409, 0.0548], ["S", 0.8745, 0.4071, 0.9953], ["S", 0.874, 0.4085, 0.1142], ["Mo", 0.3738, 0.0742, 0.0549], ["S", 0.0422, 0.7414, 0.9949], ["S", 0.0408, 0.7405, 0.1143], ["Mo", 0.2066, 0.24, 0.0557], ["S", 0.8749, 0.9086, 0.9955], ["S", 0.8738, 0.9065, 0.1141], ["Mo", 0.3733, 0.5733, 0.0554], ["S", 0.0408, 0.2405, 0.9958], ["S", 0.0397, 0.2404, 0.1148], ["Mo", 0.5404, 0.9085, 0.055], ["S", 0.2072, 0.5735, 0.9957], ["S", 0.2067, 0.5741, 0.1145], ["Mo", 0.5412, 0.4082, 0.055], ["S", 0.2073, 0.0747, 0.9958], ["S", 0.2068, 0.0727, 0.1147], ["Mo", 0.7078, 0.7409, 0.0542], ["S", 0.3718, 0.4051, 0.9967], ["S", 0.3744, 0.4073, 0.1149], ["Mo", 0.8736, 0.0741, 0.055], ["S", 0.5391, 0.7418, 0.9961], ["S", 0.5414, 0.7412, 0.1142], ["Mo", 0.7077, 0.2412, 0.0548], ["S", 0.3738, 0.9079, 0.9953], ["S", 0.3736, 0.9076, 0.1144], ["Mo", 0.8753, 0.575, 0.0542], ["S", 0.5406, 0.2411, 0.9955], ["S", 0.541, 0.241, 0.1141], ["Mo", 0.041, 0.9069, 0.0547], ["S", 0.708, 0.5738, 0.995], ["S", 0.7097, 0.5763, 0.1133], ["Mo", 0.0404, 0.4072, 0.055], ["S", 0.7074, 0.0745, 0.9955], ["S", 0.7072, 0.0745, 0.1144], ["Al", 0.1986, 0.6634, 0.4268], ["Al", 0.8302, 0.9408, 0.824], ["O", 0.0159, 0.5493, 0.4084], ["O", 0.628, 0.1486, 0.3475], ["Al", 0.0715, 0.5008, 0.3436], ["Al", 0.5267, 0.8259, 0.716], ["Al", 0.2165, 0.6881, 0.6624], ["O", 0.1275, 0.2726, 0.6083], ["Al", 0.6656, 0.7043, 0.6372], ["O", 0.0937, 0.356, 0.7339], ["Al", 0.8586, 0.4712, 0.6069], ["Al", 0.0457, 0.695, 0.7541], ["O", 0.3574, 0.6911, 0.4598], ["O", 0.238, 0.0727, 0.7345], ["O", 0.8554, 0.095, 0.3969], ["O", 0.9818, 0.7992, 0.496], ["O", 0.8457, 0.79, 0.6341], ["O", 0.2382, 0.3209, 0.3589], ["Al", 0.6491, 0.105, 0.7965], ["O", 0.0139, 0.7999, 0.7106], ["O", 0.4593, 0.1605, 0.5414], ["O", 0.1639, 0.8011, 0.8064], ["Al", 0.4347, 0.4198, 0.8586], ["Al", 0.1113, 0.4101, 0.5827], ["O", 0.8642, 0.4755, 0.6763], ["Al", 0.5197, 0.7071, 0.4463], ["O", 0.5996, 0.5377, 0.6647], ["O", 0.2821, 0.5519, 0.5546], ["Al", 0.3302, 0.9866, 0.4249], ["O", 0.2335, 0.0289, 0.4681], ["O", 0.4546, 0.8719, 0.5548], ["O", 0.7218, 0.2875, 0.7993], ["O", 0.4749, 0.5284, 0.304], ["Al", 0.3125, 0.4901, 0.3332], ["O", 0.5511, 0.6822, 0.7444], ["Al", 0.317, 0.7146, 0.5228], ["O", 0.1817, 0.477, 0.2891], ["Al", 0.9981, 0.6702, 0.5227], ["O", 0.2975, 0.2598, 0.8732], ["O", 0.5917, 0.465, 0.2131], ["Al", 0.0422, 0.9563, 0.4625], ["Al", 0.4427, 0.5431, 0.5511], ["Al", 0.4995, 0.2903, 0.5892], ["Al", 0.9442, 0.1764, 0.7459], ["O", 0.364, 0.2111, 0.6371], ["O", 0.8867, 0.4808, 0.5067], ["O", 0.7128, 0.1503, 0.5297], ["O", 0.8965, 0.3367, 0.5943], ["O", 0.1385, 0.9712, 0.8696], ["O", 0.5264, 0.5892, 0.4921], ["O", 0.4306, 0.3804, 0.5579], ["Al", 0.4623, 0.1156, 0.3246], ["O", 0.2442, 0.5783, 0.3729], ["O", 0.5649, 0.2386, 0.6974], ["O", 0.9116, 0.8845, 0.411], ["O", 0.6203, 0.4819, 0.8425], ["Al", 0.8179, 0.9614, 0.4406], ["O", 0.0092, 0.0786, 0.3215], ["Al", 0.2857, 0.2212, 0.3999], ["O", 0.6635, 0.8574, 0.6635], ["O", 0.1123, 0.1382, 0.4214], ["O", 0.63, 0.061, 0.6282], ["O", 0.1851, 0.809, 0.6348], ["O", 0.9317, 0.019, 0.494], ["O", 0.4799, 0.259, 0.2913], ["Al", 0.6616, 0.1454, 0.689], ["Al", 0.7384, 0.4527, 0.8006], ["O", 0.6473, 0.872, 0.4554], ["Al", 0.5245, 0.0438, 0.5194], ["Al", 0.331, 0.1871, 0.5048], ["O", 0.0746, 0.9965, 0.6332], ["Al", 0.1337, 0.129, 0.8529], ["O", 0.9485, 0.0471, 0.8769], ["O", 0.116, 0.6094, 0.721], ["O", 0.1065, 0.1956, 0.7953], ["O", 0.5357, 0.5983, 0.3982], ["O", 0.4907, 0.0105, 0.8289], ["Al", 0.1713, 0.8195, 0.3294], ["O", 0.6609, 0.7814, 0.8356], ["O", 0.4038, 0.7706, 0.6635], ["Al", 0.0566, 0.9689, 0.7348], ["O", 0.3997, 0.3149, 0.453], ["Al", 0.1991, 0.1634, 0.6101], ["Al", 0.5317, 0.8516, 0.6134], ["Al", 0.6837, 0.4277, 0.6815], ["Al", 0.5594, 0.431, 0.2779], ["O", 0.4659, 0.0002, 0.4596], ["O", 0.9637, 0.3162, 0.3522], ["O", 0.5971, 0.0119, 0.7338], ["O", 0.3764, 0.7305, 0.8582], ["Al", 0.632, 0.6433, 0.3391], ["Al", 0.8979, 0.9711, 0.6451], ["Al", 0.8619, 0.3043, 0.5016], ["O", 0.9513, 0.6468, 0.5889], ["O", 0.3598, 0.1196, 0.3799], ["Al", 0.9114, 0.8991, 0.3445], ["O", 0.9091, 0.6141, 0.8011], ["O", 0.8751, 0.0619, 0.5927], ["Al", 0.2357, 0.3553, 0.7667], ["O", 0.8074, 0.0753, 0.7953], ["Al", 0.4713, 0.6874, 0.8069], ["Al", 0.0044, 0.4289, 0.6942], ["O", 0.1584, 0.6892, 0.5003], ["Al", 0.8491, 0.4748, 0.4377], ["O", 0.7229, 0.5571, 0.3125], ["O", 0.5204, 0.5692, 0.9019], ["O", 0.7388, 0.8154, 0.3277], ["O", 0.7069, 0.4951, 0.4315], ["O", 0.3766, 0.3583, 0.7295], ["O", 0.3274, 0.9466, 0.3044], ["O", 0.0512, 0.6311, 0.3109], ["Al", 0.3813, 0.2017, 0.7041], ["O", 0.3688, 0.4921, 0.8106], ["O", 0.0083, 0.826, 0.3181], ["O", 0.6667, 0.4805, 0.745], ["O", 0.85, 0.2377, 0.7022], ["O", 0.8668, 0.7461, 0.8824], ["O", 0.4, 0.771, 0.7678], ["Al", 0.347, 0.8496, 0.8145], ["Al", 0.7819, 0.2, 0.3788], ["O", 0.018, 0.3027, 0.5221], ["O", 0.8915, 0.639, 0.2247], ["Al", 0.0381, 0.203, 0.3732], ["O", 0.1804, 0.1425, 0.543], ["Al", 0.0245, 0.8046, 0.6371], ["Al", 0.0042, 0.7975, 0.838], ["O", 0.9498, 0.0399, 0.7092], ["O", 0.2193, 0.8204, 0.3964], ["O", 0.548, 0.6943, 0.59], ["O", 0.8041, 0.2936, 0.438], ["Al", 0.905, 0.6519, 0.2899], ["Al", 0.5525, 0.4851, 0.446], ["O", 0.6717, 0.3841, 0.6112], ["Al", 0.0158, 0.1436, 0.5408], ["Al", 0.5383, 0.5236, 0.7282], ["O", 0.1202, 0.5107, 0.6381], ["Al", 0.7819, 0.153, 0.5907], ["Al", 0.692, 0.6556, 0.8702], ["O", 0.9586, 0.9042, 0.7953], ["H", 0.0887, 0.0985, 0.3005], ["H", 0.7947, 0.5882, 0.2133], ["H", 0.1425, 0.414, 0.261], ["H", 0.5646, 0.3783, 0.1956], ["H", 0.4159, 0.7671, 0.8911], ["H", 0.4842, 0.6085, 0.9266], ["H", 0.2319, 0.9916, 0.8783], ["H", 0.9355, 0.9914, 0.9072]]}, "definitions": "The barrier for holes is the channel's valence edge less the insulator's, and that for electrons is the insulator's conduction edge less the channel's. By our own rule, the glass's valence edge passes over one filled level for every 20 anions, which in oxides usually puts it 0.2 to 0.7 eV under the highest, and with nitrogen can put it further. Its conduction edge passes over up to as many empty levels that are spread over fewer than ten atoms.", "run_times": ["r²SCAN and HSE06 on the channel in our DFT code, 2 runs (3 to 12 atoms): 8 to 30 s each on 16 vCPUs (AMD EPYC, Intel Xeon).", "melt, quench and vibrations of the glass with PET-MAD, 6 runs (125 atoms): 1,840 to 2,189 s each on 4 vCPUs (Intel Xeon).", "r²SCAN relaxation of the glass in our DFT code, 6 runs (125 atoms): 111 to 282 s each on 16 vCPUs (AMD EPYC, Intel Xeon).", "levels of the glass in our DFT code, once with HSE06 and twice with dielectric-dependent PBE0, 6 runs (125 atoms): 141 to 354 s each on 16 vCPUs (AMD EPYC, Intel Xeon).", "melt and quench of the film with PET-MAD, 16 runs (147 atoms): 1,291 to 2,036 s each on 4 vCPUs (AMD EPYC, Intel Xeon).", "relaxation of the sheet on the film with PET-MAD and D3, 16 runs (183 atoms): 588 to 956 s each on 4 vCPUs (AMD EPYC).", "r²SCAN+rVV10 relaxation of the stack in our DFT code, 16 runs (183 atoms): 47 to 216 s each on 16 vCPUs (AMD EPYC, Intel Xeon)."]}